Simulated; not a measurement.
{"formula": "Mn2CrO4", "space_group": "C2/c", "property": "magnetic ordering temperature, exchange couplings and magnons", "method": {"name": "r²SCAN linear response, with a classical Monte Carlo", "program": "The DFT code and UppASD 6.0.2"}, "notes": ["These values belong to the calculated collinear order, which may well not be the real one, and another order would have others.", "The spins are turned slightly, with all the electrons free to relax, and the energy is mapped on E = −Σ J e·e over pairs of unit vectors, so a positive J favours parallel spins.", "The response leaves out the U with which the crystal was relaxed.", "The model leaves out anisotropy, which can hold a collinear order against a small gain.", "The Curie–Weiss temperature is much rougher than an ordering temperature, and can have the wrong sign where couplings compete.", "A coupling's neighbours are the number of such pairs that an atom of its first site has, on average.", "An element's sites are numbered as they come in the structure.", "The remaining notes are on the crystal's structure and ground state.", "In our tests on oxides, the gap in r²SCAN with a U missed measured ones by 0.5 eV on average, and was about as often too wide as too narrow.", "r²SCAN+U can choose the wrong magnetic order, or give one to a crystal that really has none."], "caution": "Some of these results are doubtful; see the notes after them.", "values": {"neel_temperature_K": null, "mean_field_temperature_K": null, "curie_weiss_temperature_K": -274, "model_keeps_the_order": false, "magnon_bandwidth_meV": null, "mean_spins_with_what_they_induce_μB": {"Mn1": 3.96, "Mn2": 4.82, "Cr": 2.91}, "chief_couplings": [{"pair": "Mn1–Cr", "distance_Å": 2.95, "neighbours": 2, "spins": "opposed", "J_meV": -11.6}, {"pair": "Mn1–Cr", "distance_Å": 3.05, "neighbours": 2, "spins": "parallel", "J_meV": 5.7}, {"pair": "Cr–Cr", "distance_Å": 2.99, "neighbours": 2, "spins": "opposed", "J_meV": -5.8}, {"pair": "Mn1–Mn1", "distance_Å": 3.06, "neighbours": 2, "spins": "opposed", "J_meV": -10.0}, {"pair": "Mn1–Mn2", "distance_Å": 3.44, "neighbours": 1, "spins": "opposed", "J_meV": -3.6}, {"pair": "Mn1–Mn2", "distance_Å": 3.44, "neighbours": 1, "spins": "parallel", "J_meV": -2.4}, {"pair": "Mn1–Mn2", "distance_Å": 3.47, "neighbours": 2, "spins": "half opposed", "J_meV": -6.7}, {"pair": "Mn1–Mn2", "distance_Å": 3.62, "neighbours": 2, "spins": "half opposed", "J_meV": -10.7}, {"pair": "Mn2–Cr", "distance_Å": 3.46, "neighbours": 2, "spins": "half opposed", "J_meV": -5.7}, {"pair": "Mn2–Cr", "distance_Å": 3.54, "neighbours": 2, "spins": "half opposed", "J_meV": -6.7}, {"pair": "Mn2–Mn2", "distance_Å": 3.6, "neighbours": 2, "spins": "opposed", "J_meV": -3.9}]}, "measured": ["Measured on CrMn2O4 (spinel): Curie-Weiss temperature -300 K."], "structure": {"cell": {"a": 8.242, "b": 8.425, "c": 5.975, "beta": 132.25}, "sites": [["Mn", "4c", 0.25, 0.25, 0], ["Mn", "4e", 0, 0.3809, 0.25], ["Cr", "4a", 0, 0, 0], ["O", "8f", 0.0181, 0.2354, -0.001], ["O", "8f", 0.2201, 0.0154, 0.954]], "relaxed_in": "r²SCAN+U (U = 1.7 eV on Mn and 1 eV on Cr)", "starting_structure": "a calculated one from the Materials Project"}, "ground_state": {"method": "r²SCAN+U", "program": "dft", "energy_above_hull_meV_per_atom": 7, "magnetic_order": "antiferromagnetic"}, "notes_on_the_results": {"notes": ["In this calculation it is an insulator. The moment on O1 (0.13 μB) counts as induced, and not as a spin. Induced moments are by Hirshfeld's partitioning.", "All of one atom's couplings add up to: Mn1 +57.7, Mn2 +14.7, Cr +45.7 meV. In such a sum each counts as positive where it favours this order. The model fades them out between 7 and 14 Å, and each sum is of the faded ones, though the chief couplings are given whole. Pairs that the crystal's symmetry relates have different couplings in this order, which no Heisenberg model on a rigid lattice would give. The couplings are therefore averaged, and then add up to: Mn1 +54.7, Mn2 +8.92, Cr +42.9 meV. In the model, parallel spins lie 52 meV per spin above this order, with the structure held.", "Cooled in UppASD, the model ends in a spiral or canted state, 2.6 meV per spin below this order. That gain is 12.6% of the cooled state's energy. In that state the Mn1–Mn2 pairs at 3.47 Å that are opposed in this order have a mean cosine of +0.31, and the Mn1–Mn2 pairs at 3.62 Å that are parallel in this order have a mean cosine of −0.81. That is for the averaged couplings. With those that were calculated, a small turn lowers this order's energy.", "In a classical Monte Carlo (UppASD) the cooled state orders at 89 K, against 191 K in mean field. Since that state isn't the collinear order that was calculated, neither of its temperatures is given as a value. Couplings from small turns may not hold so far from the calculated order, so they suggest only that turning some spins would lower it.", "The response is on a k-mesh of 125 points, with a smearing of 0.05 eV.", "With the same couplings, quantum spins that all had one S would have mean-field and Curie–Weiss temperatures (S + 1)/S times as large as these classical ones. But the model's moments differ in size, and if the real spins do too, no such factor holds.", "For Cr, Mn, Fe and Ni, r²SCAN's couplings are usually too strong (judging by Alaei et al., arXiv:2504.15764). Classical spins order too low, which partly hides that in the temperature."]}, "run_times": {"this_property": ["r²SCAN single point (14 atoms, 5×5×5 k-mesh, spin-polarised, light settings): 29 s on 16 vCPUs (AMD EPYC).", "r²SCAN single point with exchange couplings (14 atoms, 5×5×5 k-mesh, spin-polarised): 16 min on 16 vCPUs (Intel Xeon).", "UppASD, classical Heisenberg Monte Carlo temperature scan with the model's ground state (6 spins and 1,368 couplings per cell, supercells of some thousands of spins): 5.7 min on 2 vCPUs (AMD EPYC).", "Together these used 4.5 vCPU-hours."]}}